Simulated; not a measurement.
{"formula": "CuZn3InS5", "space_group": "P1", "property": "surface energy and band edges", "of": {"face": "(0 0 1)", "terminations": ["ZnInS2, with CuZnS2 at 1.92 Å beneath it as cut", "CuZnS, with S at 0.14 Å beneath it as cut"]}, "method": {"name": "r²SCAN on a slab", "program": "dft"}, "notes": ["The cut breaks 4.8 Zn–S (2.32 to 2.36 Å), 2.4 Cu–S (2.31 Å) and 2.4 In–S (2.48 Å) bonds per nm², for the two new faces together.", "The slab's two sides differ, so its energy and stress are their means, and any pair of numbers is in the order of the terminations.", "The slab is bare and stoichiometric. A learned potential (PET-OMat) chose its cut.", "The remaining notes are on the crystal's structure and ground state.", "r²SCAN puts Cu's and Ag's filled d levels too high, so such a compound's gap is typically 0.6 to 1.1 eV too narrow, and can close."], "caution": "Some of these results are doubtful; see the notes after them.", "values": {"mean_surface_energy_J_per_m2": null, "ionisation_energy_eV": null, "electron_affinity_eV": null}, "structure": {"cell": {"a": 6.321, "b": 6.658, "c": 10.172, "alpha": 109.11, "beta": 90.02, "gamma": 89.97}, "sites": [["Cu", "1a", 0, 0, 0], ["Cu", "1a", 0.4993, 0.8712, 0.3973], ["Zn", "1a", 0.0033, 0.2028, 0.4015], ["Zn", "1a", 0.4972, 0.265, 0.2067], ["Zn", "1a", 0.496, 0.4629, 0.5892], ["Zn", "1a", 0.4987, 0.6697, 0.0017], ["Zn", "1a", 0.9903, 0.4022, 0.7944], ["Zn", "1a", 0.9972, 0.7995, 0.598], ["In", "1a", 0.499, 0.0616, 0.7994], ["In", "1a", 0.9978, 0.5984, 0.1997], ["S", "1a", 0.3627, 0.9988, 0.0099], ["S", "1a", 0.3657, 0.4143, 0.7971], ["S", "1a", 0.3674, 0.7907, 0.5868], ["S", "1a", 0.3694, 0.1957, 0.3999], ["S", "1a", 0.3907, 0.6001, 0.2006], ["S", "1a", 0.8624, 0.88, 0.4077], ["S", "1a", 0.8675, 0.2478, 0.1984], ["S", "1a", 0.8677, 0.6714, 0.9895], ["S", "1a", 0.8672, 0.4698, 0.5974], ["S", "1a", 0.8913, 0.0678, 0.8014]], "relaxed_in": "r²SCAN", "starting_structure": "a calculated one from the Materials Project", "slab": {"atoms": 60, "thickness_A": 28.8, "surface_cell": {"a": 6.32, "b": 6.66, "gamma": 90.0}}}, "ground_state": {"method": "r²SCAN", "program": "dft", "energy_above_hull_meV_per_atom": 11, "magnetic_order": "none"}, "notes_on_the_results": {"notes": ["As cut, the slab has an electric field inside, from a polar cut or from charge that passes between its sides, and it wasn't relaxed. Another termination of this face needn't have one. Such a field tilts a slab's levels, and makes its energy depend on its thickness. So its figures are unreliable, and none is given as a value."], "on_the_method": {"known_error": "None applies, since it gives no value."}}, "run_times": {"this_property": ["The learned potential PET-OMat, first guess at the structure, which DFT may not use (20 atoms): 6 s on 4 vCPUs (AMD EPYC).", "The learned potential PET-OMat, screening and relaxations of candidate slabs, 6 runs (at most 128 atoms): from 62 s (1 face) to 9.1 min (19 faces) on 16 vCPUs (AMD EPYC), summing to 19 min.", "r²SCAN single point, 32 runs: from 17 s (20 atoms, 48 k-points) to 15 min (100 atoms, 36 k-points, cell with vacuum) on 16 vCPUs (Intel Xeon), summing to 1.8 h.", "r²SCAN single point, 2 runs (20 atoms, 32 k-points): 30 to 31 s each on 4 vCPUs (Intel Xeon 6975P-C).", "r²SCAN single point (20 atoms, 120 k-points): 34 s on 16 vCPUs (Intel Xeon).", "r²SCAN relaxation in a fixed cell, 5 runs (cell with vacuum): from 47 s (80 atoms, 3 k-points, 4 steps) to 5.0 min (100 atoms, 18 k-points, 4 steps) on 16 vCPUs (Intel Xeon), summing to 13 min.", "HSE06 single point (20 atoms, 36 k-points): 39 s on 32 vCPUs (AMD EPYC).", "r²SCAN single point with band energies, 2 runs: 13 s (20 atoms, 36 k-points, bands at 1 k-point) and 5.5 min (120 atoms, 8 k-points, bands at 11 k-points, cell with vacuum) on 16 vCPUs (Intel Xeon).", "r²SCAN single point with band energies (20 atoms, 24 k-points, bands at 1 k-point): 32 s on 4 vCPUs (Intel Xeon).", "HSE06 single point, 2 runs (cell with vacuum): 3.2 min (80 atoms, 2 k-points) and 15 min (60 atoms, 8 k-points) on 16 vCPUs (Intel Xeon).", "Together these used 44 vCPU-hours.", "These runs were for 11 cuts of its faces together."]}}